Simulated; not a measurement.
{"formula": "K3As", "space_group": "P6_3/mmc", "property": "dielectric response", "method": {"name": "r²SCAN perturbation theory for the field, and r²SCAN+rVV10 finite displacements for the vibrations, at 0 K", "program": "dft", "known_error": "In our tests against measurements, in r²SCAN, electronic permittivities of main-group and closed-shell compounds were typically 4% too high (65 crystals), and static ones under 20 were 4% off (85, mostly measured at room temperature)."}, "notes": ["In our tests on crystals that have gaps under 1.5 eV and no Pb or Bi, the electronic permittivity was up to 40% off.", "The indices and the reflectance, at normal incidence, hold well below the gap and above the vibrations, and the polarisability is by Clausius and Mossotti's relation. A single permittivity is a mean over directions, and the single index and the reflectance follow from the mean electronic permittivity. The principal indices are listed lowest first, and the birefringence is their spread.", "Tensors have x along a and y in the plane of a and b, and a Born tensor is that of the atom at its site's listed position, with a row for each direction of the field. An element's sites are numbered in the structure's order.", "The listed frequencies are harmonic, at Γ and transverse, with each degenerate set given once. Stability away from Γ wasn't calculated."], "caution": "Some of these results are doubtful; see the notes after them.", "values": {"static_permittivity": 11.8, "electronic_permittivity": 6.22, "ionic_permittivity": 5.6, "refractive_index": 2.49, "principal_refractive_indices": [2.43, 2.43, 2.619], "birefringence": 0.189, "reflectance_below_the_gap": 0.183, "electronic_polarisability_Å3_per_formula_unit": 22.1, "static_permittivity_tensor": [[10.6, 0, 0], [0, 10.6, 0], [0, 0, 14.4]], "electronic_permittivity_tensor": [[5.9, 0, 0], [0, 5.9, 0], [0, 0, 6.86]], "born_charges_e": [{"site": "K1", "mean": 0.89, "tensor": [[0.89, 0, 0], [0, 0.89, 0], [0, 0, 0.9]]}, {"site": "K2", "mean": 0.85, "tensor": [[0.82, 0, 0], [0, 0.82, 0], [0, 0, 0.92]]}, {"site": "As", "mean": -2.6, "tensor": [[-2.52, 0, 0], [0, -2.52, 0], [0, 0, -2.74]]}], "infrared_active_frequencies_cm-1": [59, 89, 117, 147], "permittivity_that_each_adds": [1.56, 2.61, 0.95, 0.49], "other_optical_frequencies_cm-1": [48, 62, 62, 94, 98, 103, 117, 138, 144, 147], "highest_polar_longitudinal_frequency_cm-1": 159}, "structure": {"cell": {"a": 5.748, "c": 10.164}, "sites": [["K", "2b", 0, 0, 0.25], ["K", "4f", "1/3", "2/3", 0.5816], ["As", "2c", "1/3", "2/3", 0.25]], "relaxed_in": "r²SCAN+rVV10", "starting_structure": "a measured one from the Crystallography Open Database"}, "ground_state": {"method": "r²SCAN+rVV10", "program": "dft", "energy_above_hull_meV_per_atom": 0, "magnetic_order": "none"}, "notes_on_the_results": {"notes": ["The least direct gap is only 0.58 eV in r²SCAN+rVV10, whose gaps are usually too narrow, so the electronic permittivity and the figures that grow with it may be too large. In our tests r²SCAN's ε∞ was 7% above measurement in GaAs, but 29% in Cu₂O, whose band edge has d states.", "Of the 5.60 that the ions add to the mean permittivity, 2.61 comes from the vibration at 89 cm⁻¹ (kinetic energy 58% K and 42% As), 1.56 from that at 59 cm⁻¹ (82% K and 18% As) and 0.95 from that at 117 cm⁻¹ (57% K and 43% As). The polar vibrations' mean frequency, weighted by what each adds and taken over inverse squares, is 81 cm⁻¹.", "The lowest optical vibration's kinetic energy is 67% As and 33% K, and the highest one's 78% K and 22% As.", "The structure's symmetry forbids piezoelectricity.", "The remaining notes are on the crystal's structure and ground state.", "At its size, the gap in r²SCAN+rVV10 is typically 20 to 40% too narrow, by our tests, and can be under half the real one."]}, "run_times": {"this_property": ["r²SCAN+rVV10 finite-difference Γ-point phonons with their ground state (8 atoms, 196 k-points): 72 s on 16 vCPUs (Intel Xeon).", "r²SCAN DFPT permittivity and Born charges with their ground state (8 atoms, 196 k-points, 405-point k-mesh for the density and further k-points of its own for the field's response): 65 s on 16 vCPUs (AMD EPYC).", "Together these used 37 vCPU-minutes."]}}